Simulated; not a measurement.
{"formula": "Fe2O3", "space_group": "R-3c", "property": "relaxed structure and ground state", "method": {"name": "PBE0", "program": "dft", "in_general": "The crystal is relaxed with density functional theory in a plane-wave PAW code, using PBE0, a hybrid functional with a quarter of exact exchange, with spin. DFT starts from a learned potential's guess (PET-MAD or PET-OMat) where that lies near the starting structure, and from the starting structure too where the guess goes far. A few collinear magnetic orders are tried wherever a moment survives, and the relaxation keeps the starting symmetry unless such an order lowers it. All this is at 0 K, for perfectly ordered crystals, without zero-point energy, spin–orbit coupling, a Hubbard U or long-range dispersion forces. Here r²SCAN relaxes each crystal first and searches its magnetic orders. PBE0 then relaxes it again on a coarser k-mesh, and its energy is corrected to the usual mesh by the change that r²SCAN shows between the two. In HSE06, where we tested it, that leaves an error of about 2 meV per atom in an insulator, and up to 20 in a metal. Where both functionals give a crystal no moments and a gap of over 0.15 eV, and r²SCAN shows that the coarser mesh displaces its structure, that is corrected in the same way."}, "values": {"volume_Å3_per_atom": 10.03, "density_g_per_cm3": 5.29, "formation_energy_eV_per_atom": -1.766, "band_gap_eV": 4.18, "least_direct_gap_eV": 4.21, "magnetic_order": "antiferromagnetic", "net_spin_moment_μB_per_formula_unit": 0.0, "largest_atomic_spin_moment_μB": 3.93}, "structure": {"cell": {"a": 5.028, "c": 13.746}, "sites": [["Fe", "12c", 0, 0, 0.1446], ["O", "18e", 0.3062, 0, 0.25]], "relaxed_in": "PBE0", "starting_structure": "a measured one from the Crystallography Open Database", "before_relaxation": {"space_group": "R-3c", "cell": {"a": 5.036, "c": 13.747}, "sites": [["Fe", "12c", 0, 0, 0.1448], ["O", "18e", 0.3061, 0, 0.25]]}}, "measured": ["Measured at an unlisted temperature: a = 5.036 Å and c = 13.747 Å (Maslen et al., Acta Crystallographica B, 1994; COD 2101167). The relaxed volume is 0.3% smaller. In the measured cell, the relaxed fractional coordinates put every atom within 0.01 Å of its measured place."], "notes_on_the_results": {"notes": ["Relaxed Fe₂O₃: space group R-3c, 10 atoms in the primitive cell, 10.03 Å³ per atom, 5.29 g/cm³", "Neighbours: Fe has 6 O (3 at 1.94 and 3 at 2.11 Å) [FeO₆ octahedron, angles 78 to 103°]. O has 4 Fe (2 at 1.94 and 2 at 2.11 Å). The shortest Fe–Fe distance is 2.90 Å.", "Formation energy: −1.766 eV per atom, from ferromagnetic bcc Fe (space group Im-3m) and O₂ molecules.", "Magnetism: antiferromagnetic, with no net moment. Spins are opposed in all of the Fe–Fe pairs at 2.90 Å and in none at 2.97 Å. The moments within atomic spheres, whose radii are about 0.4 of each atom's shortest bond and so grow with it, are Fe ±3.93 μB. r²SCAN searched the magnetic orders from 13 collinear starts, and its best with opposed spins was then relaxed in PBE0, as were parallel spins. In PBE0 it lies 245 meV per Fe below them. In r²SCAN itself, the best order with opposed spins lies 398 meV per Fe below parallel spins.", "r²SCAN had relaxed the crystal to 9.96 Å³ per atom.", "Band gap (PBE0): 4.18 eV, indirect, from a point near k = (0.17, 0.41, 0.11) to a point near k = (0.25, 0.33, 0.67). At their nearest, the two edges' k-points lie 0.28 Å⁻¹ apart. The least direct gap is 4.21 eV, at a point near k = (0.14, 0.41, 0.09). On this structure r²SCAN's gap is 1.52 eV, and its least direct gap is 1.54 eV. Here k is in the reciprocal axes of the conventional cell."]}, "run_times": {"this_calculation": ["r²SCAN single point, 21 runs: from 3 s (10 atoms, 5×5×5 k-mesh, light settings) to 24 s (20 atoms, 64 k-points, spin-polarised, light settings) on 4 vCPUs, summing to 3.3 min.", "r²SCAN single point (10 atoms, 432 k-points, spin-polarised): 5 s on 16 vCPUs (AMD EPYC).", "r²SCAN relaxation, 2 runs (10 atoms, spin-polarised): 12 s (108 k-points, 7 steps) and 24 s (6×6×6 k-mesh, 6 steps) on 4 vCPUs.", "PBE0 single point, 2 runs (10 atoms, 4×4×4 k-mesh, spin-polarised): 12 to 18 s each on 16 vCPUs.", "PBEsol+U single point, 2 runs (10 atoms, 3×3×3 k-mesh, spin-polarised): 3 to 4 s each on 4 vCPUs.", "PBE0 single point, 2 runs (10 atoms, 4×4×4 k-mesh, spin-polarised): 23 to 46 s each on 16 vCPUs.", "PBE0 relaxation, 2 runs (10 atoms, 4×4×4 k-mesh, spin-polarised, 5 steps): 34 to 46 s each on 16 vCPUs.", "r²SCAN single point with band energies, 3 runs (10 atoms, 432 k-points, spin-polarised): from 5 s (bands at 60 k-points) to 13 s (bands at 76 k-points) on 16 vCPUs (Intel Xeon), summing to 28 s.", "PBE0 single point with band energies (10 atoms, 4×4×4 k-mesh, bands at 4 k-points, spin-polarised): 16 s on 16 vCPUs (Intel Xeon).", "Together these used 77 vCPU-minutes."]}}